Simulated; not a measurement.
{"formula": "RbK2YI6", "space_group": "R3", "property": "orbital make-up of the electronic states", "method": {"name": "r²SCAN+rVV10, with Löwdin's projections of the states", "program": "our DFT code", "known_error": "In our tests on 61 crystals, our DFT code and VASP agreed within 0.05 eV on a centre and 1 point on a share nine times in ten, but another choice of orbitals often changes a share by 10 to 60% of itself, and typically moves a centre by 0.1 eV, or by 0.3 for an early metal's d and 0.7 for a metal's p."}, "notes": ["Our DFT code projects the states on free atoms' orbitals, made orthogonal by Löwdin's method, and our own script averages over energy, so counts and shares are approximate.", "A shell's centre is the mean energy of the middle 80% of its filled states, over all its element's atoms, and its marks are the means around their 10% and 90% points. Its count includes its share of the bonds, so a formally empty shell has one too.", "Energies are from the valence-band top, and states are counted down to −17 eV. A shell may have gaps between its marks, so its centre is a mean and needn't be a level. Weight in a distant band can pull a mark far out, and the centre too.", "The shares of the highest filled and the lowest empty state are means over any states that are degenerate with them. Those within 0.3 eV can differ, since a flatter band nearby can outweigh that state.", "The rest of the states lies in shells that aren't named, such as most elements' outer s, or in no orbital, as between the atoms. Most metals' empty p shells aren't projected on, so their neighbours' counts and shares take in part of that weight.", "The d shell of Y is wide enough to take in part of the neighbours' states, so its weight in the filled states can be too high.", "These states are calculated without spin–orbit coupling, which would split I 5p and Rb 4p.", "The remaining notes are on the crystal's structure and ground state.", "The gap of a halide in r²SCAN+rVV10 is typically 25 to 35% too narrow, by our tests.", "With spin–orbit coupling a gap in r²SCAN+rVV10 is usually too narrow, so it needn't be nearer the real one than the gap without."], "values": {"filled_shells": {"Rb 4p": {"electrons_per_atom": 6.0, "centre_eV": -9.61, "lower_mark_eV": -9.8, "upper_mark_eV": -9.6}, "K 3p": {"electrons_per_atom": 6.0, "centre_eV": -12.46, "lower_mark_eV": -12.6, "upper_mark_eV": -12.4}, "Y 4d": {"electrons_per_atom": 1.7, "centre_eV": null, "lower_mark_eV": null, "upper_mark_eV": -1.0}, "I 5p": {"electrons_per_atom": 5.6, "centre_eV": -0.85, "lower_mark_eV": -1.7, "upper_mark_eV": -0.1}}, "shares_within_0.3_eV_of_the_valence_band_top_percent": {"I 5p": 99, "the rest": 1}, "shares_within_0.3_eV_of_the_conduction_band_bottom_percent": {"Y 4d": 82, "I 5p": 10, "the rest": 9}, "shares_of_the_highest_filled_state_percent": {"I 5p": 99, "the rest": 1}, "shares_of_the_lowest_empty_state_percent": {"Y 4d": 81, "I 5p": 8, "the rest": 11}}, "structure": {"cell": {"a": 8.624, "c": 22.074}, "sites": [["Rb", "3a", 0, 0, 0], ["K", "3a", 0, 0, 0.1985], ["K", "3a", 0, 0, 0.7155], ["Y", "3a", 0, 0, 0.512], ["I", "9b", -0.0019, 0.7198, 0.5959], ["I", "9b", 0.0592, 0.3586, 0.1021]], "relaxed_in": "r²SCAN+rVV10", "starting_structure": "a calculated one from the Alexandria database"}, "ground_state": {"method": "r²SCAN+rVV10", "program": "our DFT code", "energy_above_hull_meV_per_atom": 40, "magnetic_order": "none"}, "notes_on_the_results": {"notes": ["Part of Y 4d lies far down, among the s bands, which pull its lower mark down to −9.3 eV, and can pull its centre too, which comes out at −1.97 eV, so neither is given as a value.", "The highest energy at which Rb 4p holds most of the states is −9.58 eV, and the next band begins 7.20 eV above that. The highest energy at which K 3p holds most of the states is −12.38 eV, and the next band begins 1.05 eV above that."]}, "run_times": {"this_property": ["Our DFT code, r²SCAN+rVV10 single point with density of states (10 atoms, 4×4×4 k-mesh, 8×8×8 k-mesh for the density of states): 92 s on 16 vCPUs (Intel Xeon)."]}}